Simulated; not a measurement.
{"formula": "Cs4Fe3F10", "space_group": "Cmce", "property": "relaxed structure and formation energy", "method": {"name": "r²SCAN+U (U = 2.5 eV on Fe)", "program": "dft", "known_error": "On oxides and halides with a U in our tests, it missed measured formation enthalpies by 0.03 eV per atom and volumes by 1% on average. Its competing phases and elements may have used any of our builds. Put on one zero, their energies agreed within 0.13 meV per atom in nine of ten, but about one magnetic run in fifty ended in another state."}, "notes": ["A learned potential took the relaxation's first steps, and DFT finished it. No distortion of lower symmetry was looked for, except any that an order of spins or orbitals brings, so the crystal may be unstable against one.", "The hull is built from a list of measured and predicted phases of these elements, in the same method. Most of those were relaxed by a learned potential and then loosely by DFT, which in a few left the potential's cell as it was.", "The energies of the metals with a U, and of O₂, F₂ and Cl₂, each have a shift that is fitted to measured formation enthalpies.", "In our tests on fluorides of Cr and Co, the method favoured the metal's higher valence by about 0.2 eV per metal atom, which bears on the energy above the hull.", "A label such as Cs1 counts that element's sites, in the structure's order.", "The formation energy is relative to bcc Cs, Fe's fitted energy and F₂'s fitted energy.", "Our list of phases has no other structure of this formula, so none was compared.", "In our tests on five chlorides and bromides, the gap in r²SCAN with a U was up to 1.5 eV too narrow. We have tested no fluoride, whose gap may be several eV too narrow.", "r²SCAN+U can choose the wrong magnetic order, or give one to a crystal that really has none."], "caution": "Some of these results are doubtful; see the notes after them.", "structure": {"cell": {"a": 6.27, "b": 14.471, "c": 14.219}, "sites": [["Cs", "8f", 0, 0.0385, 0.3613], ["Cs", "8f", 0, 0.2446, 0.1053], ["Fe", "4a", 0, 0, 0], ["Fe", "8f", 0, 0.1252, 0.8468], ["F", "8e", 0.25, 0.3787, 0.25], ["F", "8f", 0, 0.019, 0.1486], ["F", "8f", 0, 0.2423, 0.366], ["F", "16g", 0.2167, 0.101, 0.9657]], "relaxed_in": "r²SCAN+U (U = 2.5 eV on Fe)", "before_relaxation": {"source": "a measured one from the Crystallography Open Database", "space_group": "Cmce", "cell": {"a": 6.298, "b": 14.613, "c": 14.114}, "sites": [["Cs", "8f", 0, 0.042, 0.3612], ["Cs", "8f", 0, 0.2433, 0.1067], ["Fe", "4a", 0, 0, 0], ["Fe", "8f", 0, 0.1242, 0.8447], ["F", "8e", 0.25, 0.3821, 0.25], ["F", "8f", 0, 0.0221, 0.1463], ["F", "8f", 0, 0.2422, 0.3566], ["F", "16g", 0.2159, 0.1002, 0.9637]]}}, "values": {"formation_energy_eV_per_atom": -2.778, "energy_above_hull_meV_per_atom": 8, "band_gap_eV": 3.13, "gap_is_direct": true, "least_direct_gap_eV": 3.13, "density_g_per_cm3": 4.58, "volume_Å3_per_atom": 18.97, "magnetic_order": "antiferromagnetic", "kind_of_order_is_decided_in_this_method": true, "net_moment_μB_per_formula_unit": 0.0, "dimensions_of_bonding": 3, "is_polar": false, "nearest_neighbours_Å": {"Fe–F": 1.94, "Cs–F": 2.95}, "neighbours": {"Cs1": "10 F at 2.95 to 3.21 Å", "Cs2": "11 F at 3.03 to 3.71 Å and 2 Fe at 3.72 Å", "Fe1 and Fe2": "6 F at 1.94 to 2.20 Å [FeF₆ octahedron, uneven bonds, angles 76 to 98°]", "F1": "2 Fe at 2.09 Å (177° apart) and 4 Cs (2 at 3.21 and 2 at 3.23 Å)", "F2 and F4": "2 Fe at 2.05 to 2.20 Å (84° apart) and 4 Cs at 3.03 to 3.32 Å", "F3": "1 Fe at 1.94 Å and 5 Cs at 2.95 to 3.71 Å"}, "shortest_distances_of_other_pairs_Å": {"Fe–Fe": 2.83}, "lowest_mixture_of_other_formulas": [{"formula": "CsFeF3", "space_group": "Cmcm", "share_of_atoms": 0.588, "formation_energy_eV_per_atom": -2.758, "structure_is_from": "the Materials Project"}, {"formula": "Cs2FeF4", "space_group": "I4/mmm", "share_of_atoms": 0.412, "formation_energy_eV_per_atom": -2.827, "structure_is_by_analogy": true}], "energy_above_that_mixture_meV_per_atom": 8}, "measured": ["Measured at an unlisted temperature: a = 6.298 Å, b = 14.613 Å and c = 14.114 Å (Averdunk and Hoppe, Zeitschrift für anorganische und allgemeine Chemie 562, 115, 1988; COD 1539612). The relaxed volume is 0.7% smaller. In the measured cell, the relaxed fractional coordinates put every atom within 0.14 Å of its measured place.", "Measured: volume 19.10 Å³/atom (diffraction)."], "notes_on_the_results": {"notes": ["Through its 6 F, Fe1 shares faces with 2 Fe. Through its 6 F, Fe2 shares a face with 1 Fe, and corners with 2 Fe (Fe–F–Fe 177°). That count leaves out Cs.", "The relaxed crystal is itself among the listed phases, one from the Materials Project, and the Materials Project or the COD lists a sample in its space group.", "Occupations of the d shells' natural orbitals, out of 1 for each spin, with U = 2.5 eV on Fe: Fe1, majority 1.00 × 5 and minority 0.99, 0.10, 0.08, 0.04, 0.03; Fe2, majority 1.00 × 4, 0.99 and minority 0.99, 0.10, 0.06, 0.03 × 2.", "The electrons with a U may settle in several states, and this is the lowest that a search found in this cell.", "The band gap is direct, at Γ. The valence bands are as high at the zone-boundary point k = (0, 0, 0.5), to within 0.01 eV. Here k is in the reciprocal axes of the conventional cell."]}, "run_times": {"relaxation_and_ground_state": ["The learned potential PET-OMat, first guess at the structure, which DFT may not use (34 atoms): 8 s on 4 vCPUs (AMD EPYC).", "r²SCAN+U single point, 8 runs (34 atoms, 16 k-points): from 21 s (light settings) to 69 s (spin-polarised, light settings) on 4 vCPUs (AMD EPYC), summing to 6.9 min.", "r²SCAN+U single point, 17 runs (spin-polarised): from 11 s (34 atoms, 12 k-points, light settings) to 83 s (34 atoms, 80 k-points) on 16 vCPUs (AMD EPYC), summing to 7.5 min.", "r²SCAN+U search for the lowest filling of the orbitals, 2 runs (34 atoms, 5 k-points, spin-polarised, light settings): 47 s to 5.3 min each on 4 vCPUs (AMD EPYC).", "r²SCAN+U relaxation (34 atoms, 16 k-points, spin-polarised, 6 steps): 46 s on 16 vCPUs (AMD EPYC).", "r²SCAN+U single point with band energies, 2 runs (34 atoms, 80 k-points, spin-polarised): 48 s (bands at 10 k-points) and 74 s (bands at 38 k-points) on 16 vCPUs (AMD EPYC).", "Together these used 3.6 vCPU-hours."]}}